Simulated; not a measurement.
{"formula": "BaSrZr2O6", "space_group": "P4/mmm", "property": "phonon spectrum", "method": {"name": "harmonic phonons by finite displacements in r²SCAN", "program": "Our DFT code for the forces and phonopy 4.13 for the interpolation, with our own scripts for the force constants and sums", "known_error": "In our tests of r²SCAN, 11 of 136 crystals with a measured structure had an imaginary mode, and in 7 crystals whose lowest mode was at 20i to 73i cm⁻¹, VASP's lay within 9 cm⁻¹ of it."}, "notes": ["The force constants are from frozen waves at 12 distinct wavevectors, on a superlattice that is at least 16 Å across.", "The LO–TO splitting is from Born charges and ε∞ found by perturbation theory in our DFT code with r²SCAN.", "The optical frequencies at Γ are without the shift of the longitudinal modes.", "The zone's boundary is listed only where a wave doubles the cell.", "The dispersion's lines are in the reciprocal axes of the conventional cell, and run from Γ up to the wave that doubles the primitive cell. A point with * is interpolated, which is least sure for the lowest branches, and can make a real mode imaginary. At ζ = 0 the longitudinal modes have their shift for that direction.", "A negative frequency is an imaginary one.", "The remaining notes are on the crystal's structure and ground state.", "The gap in r²SCAN is typically 20 to 30% too narrow, by our tests."], "caution": "Some of these results are doubtful; see the notes after them.", "structure": {"cell": {"a": 4.176, "c": 8.352}, "sites": [["Ba", "1a", 0, 0, 0], ["Sr", "1b", 0, 0, 0.5], ["Zr", "2h", 0.5, 0.5, 0.2534], ["O", "1c", 0.5, 0.5, 0], ["O", "1d", 0.5, 0.5, 0.5], ["O", "4i", 0, 0.5, 0.2567]], "relaxed_in": "r²SCAN", "starting_structure": "a calculated one from the Materials Project"}, "values": {"has_imaginary_modes": true, "most_imaginary_frequency_cm-1": -134, "most_imaginary_at": "M", "highest_frequency_cm-1": 832, "optical_frequencies_at_gamma_cm-1": [-22, -22, 61, 91, 91, 105, 105, 138, 162, 162, 167, 192, 192, 202, 202, 204, 205, 219, 255, 255, 431, 518, 518, 523, 531, 531, 760], "highest_longitudinal_frequency_at_gamma_cm-1": 787, "frequencies_at_zone_boundary_cm-1": {"M": [-134, -134, -128, -107, 51, 51, 69, 91, 96, 96, 144, 201, 201, 258, 258, 312, 312, 313, 351, 351, 367, 374, 374, 398, 492, 568, 577, 578, 799, 832], "A": [-120, -116, -80, -80, 74, 74, 74, 88, 93, 93, 115, 115, 230, 251, 298, 298, 304, 304, 349, 349, 371, 371, 380, 387, 520, 572, 574, 574, 809, 826], "X": [-114, 50, 58, 61, 78, 82, 103, 106, 135, 143, 187, 193, 197, 199, 207, 220, 251, 252, 258, 265, 358, 359, 400, 431, 505, 507, 518, 585, 752, 803], "R": [-65, 52, 59, 72, 78, 82, 95, 129, 133, 137, 163, 177, 202, 203, 207, 246, 252, 257, 283, 310, 314, 328, 416, 419, 511, 513, 537, 583, 769, 792], "Z": [7, 7, 56, 56, 87, 87, 104, 104, 106, 117, 171, 183, 183, 187, 188, 188, 189, 189, 209, 209, 232, 232, 400, 403, 523, 523, 526, 526, 698, 789]}, "dispersion_cm-1": {"(ζ, 0, 0)": {"ζ = 0": [-22, 0, 0, 0, 61, 66, 91, 105, 105, 129, 138, 162, 162, 167, 192, 192, 202, 204, 205, 219, 254, 255, 374, 431, 518, 518, 523, 531, 728, 760], "ζ = 1/4": [39, 49, 53, 64, 78, 79, 100, 101, 110, 134, 168, 179, 185, 189, 192, 207, 217, 218, 223, 260, 297, 322, 402, 418, 512, 514, 525, 568, 743, 785], "ζ = 1/2": [-114, 50, 58, 61, 78, 82, 103, 106, 135, 143, 187, 193, 197, 199, 207, 220, 251, 252, 258, 265, 358, 359, 400, 431, 505, 507, 518, 585, 752, 803]}, "(ζ, ζ, 0)": {"ζ = 0": [-22, 0, 0, 0, 61, 66, 91, 105, 105, 129, 138, 162, 162, 167, 192, 192, 202, 204, 205, 219, 254, 255, 374, 431, 518, 518, 523, 531, 728, 760], "ζ = 1/4": [-42, 52, 58, 59, 80, 84, 88, 100, 101, 102, 125, 171, 184, 219, 220, 235, 248, 266, 289, 301, 329, 334, 401, 405, 506, 547, 558, 570, 766, 804], "ζ = 1/2": [-134, -134, -128, -107, 51, 51, 69, 91, 96, 96, 144, 201, 201, 258, 258, 312, 312, 313, 351, 351, 367, 374, 374, 398, 492, 568, 577, 578, 799, 832]}, "(0, 0, ζ)": {"ζ = 0": [-22, -22, 0, 0, 0, 91, 91, 105, 105, 129, 138, 162, 162, 167, 192, 192, 202, 202, 205, 219, 255, 255, 373, 431, 518, 518, 531, 531, 694, 787], "ζ = 1/4*": [-13, -13, 39, 39, 69, 89, 89, 105, 105, 132, 143, 171, 171, 173, 191, 191, 201, 204, 204, 209, 246, 246, 382, 422, 520, 520, 529, 529, 696, 788], "ζ = 1/2": [7, 7, 56, 56, 87, 87, 104, 104, 106, 117, 171, 183, 183, 187, 188, 188, 189, 189, 209, 209, 232, 232, 400, 403, 523, 523, 526, 526, 698, 789]}}, "density_of_states": {"bin_width_cm-1": 50, "percent_of_modes": [3, 18, 10, 10, 9, 11, 7, 4, 4, 0, 8, 5, 0, 0, 1, 4, 2], "percent_imaginary": 4.3}, "mean_frequency_cm-1": null, "zero_point_energy_meV_per_atom": null, "vibrational_entropy_J_per_K_mol_atoms": null, "isochoric_heat_capacity_J_per_K_mol_atoms": null}, "ground_state": {"method": "r²SCAN", "program": "our DFT code", "energy_above_hull_meV_per_atom": 25, "magnetic_order": "none"}, "notes_on_the_results": {"notes": ["There are imaginary modes at 9 of the 12 wavevectors that were calculated. The lowest calculated mode is 134i cm⁻¹ at M. It has 98% of its kinetic energy on O. O moves furthest. So the crystal would distort at 0 K, unless zero-point motion prevents it. Heat can make such a structure stable, which harmonic phonons can't show.", "The sums over the modes don't count as values, since they need every mode to be real. With every imaginary mode, which is 4.3% of all, taken as a real one of the same size, the sums over the zone give a mean frequency of 276 cm⁻¹, a zero-point energy of 51.3 meV per atom, and at 298 K an entropy of 28.1 and a heat capacity of 20.8 J/(K·mol of atoms). The lowest gap in the spectrum runs from 431 to 492 cm⁻¹."]}, "run_times": {"this_property": ["Our DFT code, r²SCAN single point, 34 runs: from 8 s (10 atoms, 64 k-points) to 23 s (20 atoms, 32 k-points) on 4 vCPUs, summing to 9.3 min.", "Our DFT code, r²SCAN single point, 29 runs (40 atoms, 16 k-points): 8 to 21 s each on 16 vCPUs (AMD EPYC), summing to 6.7 min.", "Our DFT code, r²SCAN DFPT permittivity and Born charges with their ground state (10 atoms, 64 k-points, further k-points of its own for the field's response): 24 s on 4 vCPUs (Intel Xeon).", "phonopy, phonon spectrum and thermal properties from given force constants (10 atoms): 3 s on 4 vCPUs (AMD EPYC).", "phonopy, phonon density of states from given force constants (10 atoms): 2 s on 4 vCPUs (AMD EPYC).", "phonopy, phonon dispersion from given force constants (10 atoms): 2 s on 4 vCPUs (AMD EPYC).", "Together these used 2.4 vCPU-hours."]}}